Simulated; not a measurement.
{"formula": "NbRuSb", "space_group": "F-43m", "property": "point defect", "of": {"defect": "Te on Sb's site"}, "method": {"name": "r²SCAN supercell at one k-point, searched from several starting structures in PBEsol, corrected for its size, and set against HSE06's band edges", "program": "VASP 6.6.1, with our DFT code for the band edges and the permittivity, and pydefect 0.10.1 for the correction", "known_error": "Twenty donors' levels were 0.15 eV from measured ones on average, but the seven deeper than 0.1 eV were 0.4 off and the worst 1.4; formation energies were 0.5 eV off for Schottky and Frenkel pairs, nearly all in halides, and a like calculation of neutral oxygen vacancies was 0.8 eV off."}, "notes": ["Charges from +1 to −1 were calculated, in a supercell of 48 atoms whose images lie 10.7 Å apart. There, at one mean-value k-point, away from Γ, VASP relaxed eight defect structures with PBEsol, and then, with r²SCAN, the best at each charge that the defect held. A relaxation stops, often at its first step in the second functional, once it is predicted to gain under 4 meV more in the first or 8 meV in the second, and that gain is counted. One that runs out of steps may have up to 50 meV left. The size correction (after Kumagai and Oba) uses a static permittivity of 35.", "Only the nearest neighbours are listed, so longer bonds may be left out."], "caution": "Some of these results are doubtful; see the notes after them.", "values": {"host_band_gap_eV": 1.02, "stable_charges": [1, 0], "further_charges_may_be_stable": true, "transition_levels": [{"charges": "+1/0", "above_valence_band_eV": 1.01, "below_conduction_band_eV": 0.0, "kind": "shallow donor"}], "formation_energy_with_fermi_level_at_valence_band_top_eV": {"+1": -0.75, "0": 0.26}, "formation_energy_with_fermi_level_in_mid_gap_eV": -0.24, "growth_for_these_energies": {"favours_the_defect": "most", "chemical_potentials_from_elements_at_0_K_eV": {"Te": -0.54, "Sb": -0.89}, "in_equilibrium_with": ["solid Nb₃Ru₅ from our own calculations", "solid RuTe₂ from the Materials Project", "solid Nb₃Te₄ from the Materials Project"]}}, "structure": {"cell": {"a": 6.162}, "sites": [["Nb", "4a", 0, 0, 0], ["Ru", "4c", 0.25, 0.25, 0.25], ["Sb", "4b", 0.5, 0.5, 0.5]], "relaxed_in": "r²SCAN", "starting_structure": "a calculated one from the Materials Project"}, "ground_state": {"method": "r²SCAN", "program": "our DFT code", "energy_above_hull_meV_per_atom": 0, "magnetic_order": "none"}, "notes_on_the_results": {"notes": ["Aligned by the mean electrostatic potential, HSE06's valence-band top lies 0.29 eV below r²SCAN's, and its conduction-band bottom 0.17 eV above r²SCAN's, whose gap is 0.55 eV with the supercell's settings. These values leave out spin–orbit coupling, which narrows the ground state's gap by 0.02 eV. Unless it is said below, a deep level stays put while those edges move, so its depth changes by that edge's shift.", "The level (+1/0) is shallow: no deeper state of its electron was found by a search that began in PBEsol, and a hydrogen-like model with a calculated band mass of 0.31 free-electron masses binds it by under 0.01 eV.", "At a charge of +1, it has 4 Ru at 2.64 Å and 6 Nb at 3.10 Å, where Sb had 4 Ru at 2.67 Å and 6 Nb at 3.08 Å.", "This method can miss carriers that trap themselves on low-spin Co in its oxides, so it may miss one on Ru here, and a shallow level may in truth be deep. At a charge of −1 the extra electrons spread widely from each of the search's usual starting structures that settled in PBEsol, whose conduction band lies too low. So four distorted starting structures were relaxed again at a k-point where that band lies 0.77 eV higher. None gave a settled structure with those electrons localised in the gap. A DX centre isn't ruled out.", "With the Fermi level less than 0.75 eV above the valence-band top its energy is below zero, so it would form until it had pushed the Fermi level back.", "The remaining notes are on the crystal's structure and ground state.", "Without spin–orbit coupling, a narrow gap in r²SCAN of a compound of Sb, Te, Hg or Tl can be too wide as well as too narrow."]}, "run_times": {"this_property": ["Our DFT code, r²SCAN single point (3 atoms, 6×6×6 k-mesh): 6 s on 4 vCPUs (AMD EPYC).", "Our DFT code, HSE06 single point with band energies (3 atoms, 6×6×6 k-mesh, bands at 3 k-points): 20 s on 16 vCPUs (AMD EPYC).", "Our DFT code, r²SCAN single point with band energies (3 atoms, 7×7×7 k-mesh, bands at 4 k-points): 5 s on 4 vCPUs (AMD EPYC).", "Our DFT code, r²SCAN DFPT Γ-point phonons, permittivity and Born charges with their ground state (3 atoms, 6×6×6 k-mesh, further k-points of its own for the field's response): 14 s on 4 vCPUs (AMD EPYC).", "pydefect, finite-size charge corrections, 7 runs: 2 to 3 s each on 4 vCPUs (Intel Xeon), summing to 16 s.", "Its runs, timed or not, include those on the perfect crystal, and any on an element, but not those behind its hull of competing phases."]}}